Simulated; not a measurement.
{"formula": "K3MnCr2Se6", "space_group": "C2/m", "property": "electric field gradients and quadrupole couplings", "method": {"name": "r²SCAN", "program": "dft", "known_error": "In our tests on 74 crystals, none a known magnet or with a U, 83 quadrupole couplings lay typically 10% from the measured ones, but small ones can be far off, and in four salts with nearly degenerate d orbitals Fe's Mössbauer splittings were mostly 1.6 to 3 times too large."}, "notes": ["The gradients are for atoms at rest. Vzz is the tensor's principal value of largest size. A coupling is the size of eQVzz/h, for the isotope's tabulated quadrupole moment Q (Stone, IAEA, INDC(NDS)-0833, 2021). A site's number counts its element's sites in the structure's order.", "The gradients are those of the magnetic state, whose order, uneven filling of the orbitals or slight distortion can give a site a gradient or an asymmetry that the structure's symmetry forbids. Where it makes a site's atoms differ, the largest is given. An NQR line leaves out the hyperfine field of that order, which would split it.", "The remaining notes are on the crystal's structure and ground state.", "Without a U, r²SCAN can turn an insulating sulfide or selenide with moments into a metal, as r²SCAN did GaV₄S₈ in our tests, though most such metals had no gap in HSE06 either.", "r²SCAN can give a metal moments that are too large, or that the real one lacks, and can choose the wrong order."], "caution": "Some of these results are doubtful; see the notes after them.", "values": {"sites": {"K1": {"Vzz_1e21_V_per_m2": -2.3, "asymmetry": 0.46, "isotope": "39K", "quadrupole_coupling_size_MHz": 3.36, "highest_NQR_line_MHz": 1.74}, "K2": {"Vzz_1e21_V_per_m2": -2.71, "asymmetry": 0.04, "isotope": "39K", "quadrupole_coupling_size_MHz": 3.95, "highest_NQR_line_MHz": 1.98}, "Mn": {"Vzz_1e21_V_per_m2": 3.2, "asymmetry": 0.3, "Vzz_axis": "at 14° to its shortest bond (to Se)", "isotope": "55Mn", "quadrupole_coupling_size_MHz": 25.5, "highest_NQR_line_MHz": 7.52}, "Cr": {"Vzz_1e21_V_per_m2": -1.06, "asymmetry": 0.78, "isotope": "53Cr", "quadrupole_coupling_size_MHz": 3.83, "highest_NQR_line_MHz": 2.1}, "Se1": {"Vzz_1e21_V_per_m2": 7.91, "asymmetry": 0.74}, "Se2": {"Vzz_1e21_V_per_m2": -4.69, "asymmetry": 0.92}}}, "structure": {"cell": {"a": 6.635, "b": 11.645, "c": 7.717, "beta": 106.22}, "sites": [["K", "2a", 0, 0, 0], ["K", "4g", 0, 0.3367, 0], ["Mn", "2d", 0, 0.5, 0.5], ["Cr", "4h", 0, 0.1684, 0.5], ["Se", "4i", 0.2263, 0, 0.6748], ["Se", "8j", 0.2319, 0.3283, 0.6855]], "relaxed_in": "r²SCAN", "starting_structure": "a calculated one from the Alexandria database"}, "ground_state": {"method": "r²SCAN", "program": "dft", "energy_above_hull_meV_per_atom": 37, "magnetic_order": "ferromagnetic", "kind_of_order_is_decided_in_this_method": false}, "notes_on_the_results": {"notes": ["By Löwdin's projections, Mn's d orbitals hold 5.32 electrons, and dxy + dx²−y² − (dxz + dyz)/2 − dz² is +0.15, with z along the axis of Vzz. These counts move charge from anions to cations, so they compare only between sites with like neighbours, and to about 0.03 electron. A positive imbalance makes Vzz more positive, but uneven p orbitals, which aren't counted, often outweigh it.", "At K1, K2, Cr, Se1 and Se2, a coarser mesh of k-points may change the gradient by up to a quarter, or by 0.04 × 10²¹ V/m² where it is small.", "Where the asymmetry is near 1, Vzz's sign and axis say little.", "The remaining notes are on the crystal's structure and ground state.", "The magnetic order is undecided, since the lowest states are too close to rank with confidence.", "The ground state's Fermi level lies about 0.2 eV below a gap of about 0.8 eV, with 1 hole between them for every 12 atoms."]}, "run_times": {"this_property": ["r²SCAN single point with electric field gradients, 2 runs (12 atoms, spin-polarised): 90 s (360 k-points) and 2.4 min (720 k-points) on 16 vCPUs (Intel Xeon).", "r²SCAN single point (12 atoms, 384 k-points, spin-polarised): 1.9 min on 16 vCPUs (Intel Xeon).", "Together these used 94 vCPU-minutes."]}}